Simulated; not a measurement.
{"formula": "VFe2Co", "space_group": "F-43m", "property": "magnetic ground state among collinear orders", "method": {"name": "r²SCAN", "program": "dft", "known_error": "On metals of V to Ni other than oxides and halides in our tests, it told rightly whether a magnet has a net moment or is an antiferromagnet in 82 of 96, made strong magnets' net moments 14% too large on average, and gave moments to 13 of 22 that have no magnetic order. Its competing phases and elements may have used any of our builds. Put on one zero, their energies agreed within 0.13 meV per atom in nine of ten, but about one magnetic run in fifty ended in another state."}, "notes": ["The moments are spins alone, and a site's is that within a sphere whose radius is about 0.4 of its atom's shortest bond.", "A label such as Fe1 counts that element's sites, in the structure's order.", "The polarisation is averaged over about 0.1 eV.", "Moments that are too large can reverse the polarisation's sign, as they do in iron.", "r²SCAN puts the magnetic metals Cr, Fe and Co too low in energy beside many of their compounds, so one that has been made can seem unstable, most of all where that element is among its competing phases.", "In our tests r²SCAN made most magnetic metals' net moments too large, a few by over half. A weak moment can be several times too large, and even a large one may not be real."], "caution": "Some of these results are doubtful; see the notes after them.", "values": {"magnetic_order": "ferrimagnetic", "kind_of_order_is_decided_in_this_method": true, "net_moment_μB_per_formula_unit": 5.75, "magnetisation_T": 1.42, "site_moments_μB": {"V": -0.8, "Fe1": 2.97, "Fe2": 2.3, "Co": 1.74}, "spin_polarisation_at_fermi_level_percent": 56, "list_of_orders": [{"order": "parallel spins on Fe1, Fe2 and Co with V opposed", "energy_meV_per_magnetic_atom": 0}, {"order": "spins opposed in 3/4 of the Fe2–V pairs at 2.48 Å, 3/4 of the Co–V pairs at 2.48 Å, 1/4 of the Fe1–Fe2 pairs at 2.48 Å and 1/4 of the Co–Fe1 pairs at 2.48 Å (0.5 μB on V)", "energy_meV_per_magnetic_atom": 108}, {"order": "spins opposed in 3/4 of the Fe2–V pairs at 2.48 Å, 1/4 of the Co–V pairs at 2.48 Å, 1/4 of the Fe1–Fe2 pairs at 2.48 Å and 1/4 of the Co–Fe1 pairs at 2.48 Å (0.2 μB on V)", "energy_meV_per_magnetic_atom": 120}, {"order": "spins opposed in all of the Fe2–V pairs at 2.48 Å, none of the Co–V pairs at 2.48 Å, all of the Fe1–Fe2 pairs at 2.48 Å and none of the Co–Fe1 pairs at 2.48 Å", "energy_meV_per_magnetic_atom": 234}]}, "structure": {"cell": {"a": 5.733}, "sites": [["V", "4a", 0, 0, 0], ["Fe", "4b", 0.5, 0.5, 0.5], ["Fe", "4c", 0.25, 0.25, 0.25], ["Co", "4d", 0.75, 0.75, 0.75]], "relaxed_in": "r²SCAN", "starting_structure": "a calculated one from the Open Quantum Materials Database"}, "ground_state": {"method": "r²SCAN", "program": "dft", "energy_above_hull_meV_per_atom": 70}, "notes_on_the_results": {"notes": ["By their coarse meshes of k-points, the list's energies can be several meV off.", "Spins are opposed in all of the Co–V pairs at 2.48 Å and in none of the Fe1–Fe2 pairs at 2.48 Å.", "This is the lowest state found from 18 collinear starts. The list's distances and energies, per V or Fe or Co atom, are from rougher runs with fewer k-points, on the structure relaxed from parallel spins. With the two compared states relaxed and with the full k-points, the best other state whose large spins aren't parallel (spins opposed in 3/4 of the Fe2–V pairs at 2.48 Å, 1/4 of Co–V at 2.48 Å, 1/4 of Fe1–Fe2 at 2.48 Å and 1/4 of Co–Fe1 at 2.48 Å) lies 113 meV per V or Fe or Co atom higher. The list leaves out further states, from +201 up."]}}